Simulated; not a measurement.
{"formula": "Sc2Ni2Sn", "space_group": "P4/mbm", "property": "pair of antisites", "of": {"defect": "Ni and Sn on each other's sites", "charge": 0}, "method": {"name": "r²SCAN supercell, relaxed in a fixed cell", "program": "dft", "known_error": "It wasn't checked against measurement; in our tests larger cells changed it by up to 0.52 eV, and may change it by more where the two atoms aren't neighbours or leave their sites."}, "notes": ["Two nearby atoms of unlike elements, from among Ni, Sc and Sn, were exchanged in a supercell of 60 atoms that repeats every 10.0 Å, and all atoms were relaxed in the fixed cell.", "The values leave out spin–orbit coupling."], "caution": "The crystal's structure or ground state is in some doubt; see the notes after the results.", "values": {"energy_to_exchange_two_nearby_atoms_eV": 1.58}, "structure": {"cell": {"a": 7.08, "c": 3.356}, "sites": [["Sc", "4g", 0.1693, 0.6693, 0], ["Ni", "4h", 0.3762, 0.8762, 0.5], ["Sn", "2b", 0, 0, 0.5]], "relaxed_in": "r²SCAN", "starting_structure": "a measured one from the Crystallography Open Database"}, "ground_state": {"method": "r²SCAN", "program": "dft", "energy_above_hull_meV_per_atom": 12, "magnetic_order": "none"}, "notes_on_the_results": {"notes": ["The cheapest pair that stays exchanged is Ni–Sn (2.80 Å), whose exchange takes 1.58 eV.", "The mean distance to the atoms that were nearest to each site goes from 2.65 to 2.83 Å with Sn on Ni's site (6 Sc and 1 Ni, which end at 2.56 to 2.98 Å) and from 3.01 to 2.99 Å with Ni on Sn's site (8 Sc, 1 Sn and 3 Ni, which end at 2.60 to 3.33 Å). Those atoms are each site's nearest before the swap, and needn't be so afterwards.", "A learned potential (PET-OMat) gave DFT its first guesses, and found no other low minimum by pushing the atoms around this pair, leaving aside any in which it goes back. Also relaxed: Sc–Sn (3.12 Å), 0.29 eV higher; Ni–Sc (5.45 Å), 2.27 eV higher; Ni–Sc (5.30 Å), 2.31 eV higher; Ni–Sc (5.44 Å), 2.42 eV higher; Ni–Sc (4.85 Å) from a pushed guess, 2.46 eV higher; Ni–Sc (5.29 Å), 2.47 eV higher; Ni–Sc (4.85 Å) from its first guess, 2.51 eV higher. Part of that comparison is only on the relaxation's coarser k-points. Ni–Sc (2.69 Å) and Ni–Sc (2.67 Å) don't count, since on relaxing one of the two atoms goes back to its own site.", "The remaining notes are on the crystal's structure and ground state.", "Learned potentials relaxed some other structures of this formula and put them higher, and DFT didn't calculate them, so one may still be lower."]}, "run_times": {"this_property": ["The learned potential PET-OMat, relaxations of a supercell with an antisite pair, 2 runs (60 atoms): 28 s (4 defect positions) and 48 s (5 defect positions) on 16 vCPUs (AMD EPYC).", "r²SCAN relaxation in a fixed cell, 12 runs (60 atoms, 3×3×3 k-mesh): from 59 s (4 steps) to 6.0 min (15 steps) on 16 vCPUs (AMD EPYC), summing to 29 min.", "r²SCAN single point, 24 runs (60 atoms): from 1.9 min (128 k-points) to 5.5 min (3×3×3 k-mesh, spin-polarised) on 16 vCPUs (AMD EPYC), summing to 85 min.", "r²SCAN single point, 2 runs (10 atoms): 11 s (162 k-points) and 26 s (768 k-points) on 4 vCPUs (AMD EPYC).", "Together these used 31 vCPU-hours.", "Its runs, timed or not, include those on the perfect crystal."]}}